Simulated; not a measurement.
{"material": "amorphous Al₀.₉Ge₀.₁O₁.₅₅ on Ge", "family": "amorphous insulators on silicon, germanium and other cubic channels", "design": {"channel": "Ge", "host": "Al", "guest": "Ge", "share": 0.1, "nitrogen": 0}, "what": "one periodic stack of amorphous Al₀.₉Ge₀.₁O₁.₅₅ and Ge(001), with two interfaces", "formula": "Al54Ge94O109", "method": "A stack is periodic, with two abrupt interfaces on Ge(001), and has no native oxide, interlayer, hydrogen or fixed charge. The insulator has just enough extra anions to take the electrons of the faces' cut bonds. The insulator was melted and quenched between the faces by the learned potential PET-MAD, with every mass set to 25 u, under restraints that keep the channel whole, its back bonds free of anions, the anions apart and the film unpolarised. Then r²SCAN relaxed it for up to about eight steps at one k-point, with the channel's inner planes held, and lined up the two sides by the potentials at their atoms. The insulator's edges are medians over 6 cells of the glass alone, which PET-MAD quenched and r²SCAN relaxed. They are from PBE0 with 1/ε∞ of exact exchange, in one snapshot of PET-MAD's zero-point and 300 K vibrations. The channel's edges are HSE06's at r²SCAN's lattice, with the valence edge raised as spin–orbit coupling raises r²SCAN's. The code is our DFT code, but for the channel's lattice and spin–orbit shift and the glass's ε∞, which are VASP's.", "check_against_measurements": {"summary": "This method failed its check, against internal photoemission from one group on 12 channels and photoemission from seven groups on silicon. Between channels, a change in the insulator's conduction edge over the channel's valence edge was 0.68 eV off (root mean square), where 0.5 was allowed and predicting no change gives 0.70. A change of insulator was 0.69 eV off for electrons, against 0.64, and 0.87 for holes, against 0.92. Without silica, both were about twice as far off as predicting no change. Against internal photoemission, the conduction edges of insulators other than silica lay 0.5 eV too low on silicon, on average, and 0.5 eV too high on germanium. Barriers for holes were 0.7 eV too high on average, and Al₂O₃'s and HfO₂'s on silicon 0.9 to 2.3 eV too high. Nine of the alloy channels weren't compared, SiGe among them. The channel's gap, which the barrier for electrons subtracts, is unchecked, as are the density, the permittivity and the bonds.", "properties": {}}, "caveats": ["The potential feels no long-range field, and it sets where the ions near the interface end up, and so the interface's dipole. Melting eight pairs again in r²SCAN moved their mean barriers by up to 0.7 eV, and the standard errors leave that out.", "A stack has a gap if r²SCAN gives it over 0.3 eV at its one k-point. The others are averaged in, and the mean is unsound if they are the majority.", "By our own rule, a cell is partly crystallised if its cations' strongest Bragg peak is over half a perfect crystal's. Glassy ones have 0.15 to 0.4 of it, and some lie between.", "The hybrid's gaps of these glasses can miss those of real films by about 2 eV either way. Silica's is 9.9 eV against a measured 8.9 (Afanas'ev and Stesmans, 2000)."], "against_photoemission": "This very pair wasn't compared. In the check's Al₂O₃ on Ge, the insulator's conduction edge over the channel's valence edge is 0.58 eV above one group's measured value, and the barrier for holes is 0.48 eV above what follows from that group's gap of the insulator. This design may miss by another amount.", "this_stack": {"electron_barrier_ev": 2.67, "hole_barrier_ev": 3.721, "r2scan_gap_at_one_k_point_ev": 0.887}, "mean_of_all_stacks": {"electron_barrier_ev": 2.369, "hole_barrier_ev": 4.023, "percent_with_a_gap": 90.0}, "partly_crystallised": false, "strongest_bragg_peak_of_the_cations": 0.218, "mean_atom_of_the_channel_faces": {"bonds_to_insulator_anions": 2.062, "bonds_to_insulator_cations": 0.188, "bonds_along_the_face": 0.0, "share_with_under_four_bonds": 0.0}, "largest_force_left_ev_angstrom": 0.116, "quench_ps": 14.4, "structure_from_learned_potential": {"lattice_angstrom": [[11.361, 0.0, 0.0], [0.0, 11.361, 0.0], [0.0, 0.0, 31.334]], "sites_fractional": [["Ge", 0.9799, 0.9887, 0.4519], ["Ge", 0.2574, 0.2737, 0.442], ["Ge", 0.9983, 0.4754, 0.4576], ["Ge", 0.2929, 0.7908, 0.4638], ["Ge", 0.5023, 0.9997, 0.4489], ["Ge", 0.7627, 0.291, 0.4549], ["Ge", 0.4733, 0.494, 0.4529], ["Ge", 0.7735, 0.7761, 0.4543], ["Ge", 0.1236, 0.3901, 0.4016], ["Ge", 0.3787, 0.1284, 0.4058], ["Ge", 0.1336, 0.8763, 0.4136], ["Ge", 0.3712, 0.6426, 0.4105], ["Ge", 0.627, 0.3909, 0.4072], ["Ge", 0.867, 0.1359, 0.411], ["Ge", 0.6353, 0.8804, 0.4063], ["Ge", 0.8885, 0.6279, 0.4141], ["Ge", 0.9996, 0.2505, 0.3632], ["Ge", 0.2499, 0.001, 0.3637], ["Ge", 0.0073, 0.7507, 0.3659], ["Ge", 0.2557, 0.5125, 0.3617], ["Ge", 0.5051, 0.2552, 0.363], ["Ge", 0.7543, 0.0071, 0.3623], ["Ge", 0.5061, 0.7531, 0.3636], ["Ge", 0.7576, 0.5132, 0.3641], ["Ge", 0.125, 0.125, 0.3173], ["Ge", 0.375, 0.375, 0.3173], ["Ge", 0.125, 0.625, 0.3173], ["Ge", 0.375, 0.875, 0.3173], ["Ge", 0.625, 0.125, 0.3173], ["Ge", 0.875, 0.375, 0.3173], ["Ge", 0.625, 0.625, 0.3173], ["Ge", 0.875, 0.875, 0.3173], ["Ge", 0.0, 0.0, 0.2719], ["Ge", 0.25, 0.25, 0.2719], ["Ge", 0.0, 0.5, 0.2719], ["Ge", 0.25, 0.75, 0.2719], ["Ge", 0.5, 0.0, 0.2719], ["Ge", 0.75, 0.25, 0.2719], ["Ge", 0.5, 0.5, 0.2719], ["Ge", 0.75, 0.75, 0.2719], ["Ge", 0.125, 0.375, 0.2266], ["Ge", 0.375, 0.125, 0.2266], ["Ge", 0.125, 0.875, 0.2266], ["Ge", 0.375, 0.625, 0.2266], ["Ge", 0.625, 0.375, 0.2266], ["Ge", 0.875, 0.125, 0.2266], ["Ge", 0.625, 0.875, 0.2266], ["Ge", 0.875, 0.625, 0.2266], ["Ge", 0.0, 0.25, 0.1813], ["Ge", 0.25, 0.0, 0.1813], ["Ge", 0.0, 0.75, 0.1813], ["Ge", 0.25, 0.5, 0.1813], ["Ge", 0.5, 0.25, 0.1813], ["Ge", 0.75, 0.0, 0.1813], ["Ge", 0.5, 0.75, 0.1813], ["Ge", 0.75, 0.5, 0.1813], ["Ge", 0.125, 0.125, 0.136], ["Ge", 0.375, 0.375, 0.136], ["Ge", 0.125, 0.625, 0.136], ["Ge", 0.375, 0.875, 0.136], ["Ge", 0.625, 0.125, 0.136], ["Ge", 0.875, 0.375, 0.136], ["Ge", 0.625, 0.625, 0.136], ["Ge", 0.875, 0.875, 0.136], ["Ge", 0.0072, 0.996, 0.0865], ["Ge", 0.2457, 0.253, 0.0885], ["Ge", 0.0065, 0.4938, 0.0912], ["Ge", 0.258, 0.7508, 0.0887], ["Ge", 0.5006, 0.9971, 0.0899], ["Ge", 0.762, 0.2424, 0.091], ["Ge", 0.4985, 0.5014, 0.0906], ["Ge", 0.7578, 0.7469, 0.0912], ["Ge", 0.1122, 0.3651, 0.0412], ["Ge", 0.3749, 0.1251, 0.0448], ["Ge", 0.1431, 0.8739, 0.039], ["Ge", 0.3862, 0.6304, 0.0417], ["Ge", 0.6314, 0.3712, 0.0521], ["Ge", 0.8873, 0.1265, 0.0401], ["Ge", 0.633, 0.8692, 0.0475], ["Ge", 0.8921, 0.6277, 0.0472], ["Ge", 0.0195, 0.2155, 0.9829], ["Ge", 0.2964, 0.9817, 0.9923], ["Ge", 0.0439, 0.7145, 0.9982], ["Ge", 0.2429, 0.5059, 0.0047], ["Ge", 0.5294, 0.2319, 0.0063], ["Ge", 0.7385, 0.0083, 0.0028], ["Ge", 0.5415, 0.7366, 0.9943], ["Ge", 0.7425, 0.5115, 0.011], ["O", 0.1452, 0.6141, 0.6868], ["O", 0.8777, 0.8764, 0.8887], ["Al", 0.8316, 0.3374, 0.9211], ["Al", 0.0038, 0.6818, 0.705], ["O", 0.4629, 0.5263, 0.5121], ["O", 0.5959, 0.0786, 0.4824], ["O", 0.6112, 0.1007, 0.9891], ["O", 0.7363, 0.8785, 0.7103], ["O", 0.3183, 0.4806, 0.8834], ["O", 0.7813, 0.4541, 0.8862], ["Al", 0.2533, 0.1348, 0.6636], ["O", 0.2875, 0.7706, 0.6591], ["Al", 0.6887, 0.4463, 0.6155], ["Ge", 0.4275, 0.5299, 0.6257], ["Al", 0.6337, 0.79, 0.7428], ["O", 0.7569, 0.759, 0.7833], ["Al", 0.1482, 0.1252, 0.5177], ["Al", 0.8395, 0.1382, 0.6728], ["O", 0.151, 0.2322, 0.4787], ["O", 0.8755, 0.886, 0.4805], ["O", 0.3259, 0.1824, 0.6097], ["O", 0.1261, 0.1314, 0.7745], ["O", 0.7047, 0.4995, 0.6689], ["Ge", 0.3819, 0.0008, 0.8221], ["O", 0.1328, 0.2084, 0.8874], ["O", 0.2635, 0.3876, 0.5547], ["O", 0.5425, 0.1214, 0.6866], ["O", 0.3497, 0.2687, 0.8999], ["Al", 0.3981, 0.7482, 0.7921], ["O", 0.4636, 0.368, 0.8296], ["Ge", 0.6075, 0.1756, 0.5288], ["Al", 0.5334, 0.9098, 0.5835], ["O", 0.0056, 0.073, 0.8474], ["O", 0.3023, 0.2224, 0.7113], ["O", 0.6454, 0.5888, 0.8277], ["O", 0.798, 0.9206, 0.9591], ["Al", 0.9723, 0.1043, 0.7665], ["Al", 0.1769, 0.7419, 0.5524], ["O", 0.9867, 0.774, 0.9502], ["O", 0.5433, 0.7976, 0.7902], ["O", 0.656, 0.848, 0.8665], ["O", 0.3363, 0.001, 0.6725], ["O", 0.7437, 0.7515, 0.627], ["Al", 0.1253, 0.4763, 0.5551], ["Al", 0.6514, 0.7445, 0.8251], ["O", 0.4735, 0.2563, 0.5407], ["O", 0.7545, 0.222, 0.9432], ["Al", 0.8329, 0.4788, 0.6999], ["O", 0.3449, 0.4391, 0.9711], ["O", 0.1586, 0.8184, 0.6006], ["O", 0.941, 0.3936, 0.6803], ["O", 0.9868, 0.8313, 0.7024], ["O", 0.1156, 0.1719, 0.5692], ["O", 0.9376, 0.9866, 0.5759], ["O", 0.0764, 0.5049, 0.5037], ["O", 0.4004, 0.8994, 0.8794], ["Al", 0.2091, 0.5838, 0.7401], ["O", 0.6629, 0.2987, 0.497], ["O", 0.3859, 0.1524, 0.7931], ["Al", 0.5161, 0.5168, 0.8468], ["Al", 0.9839, 0.1727, 0.8956], ["O", 0.4696, 0.6058, 0.6744], ["Al", 0.2567, 0.9081, 0.6329], ["Al", 0.7411, 0.8175, 0.9149], ["Ge", 0.038, 0.6549, 0.8141], ["O", 0.3601, 0.6262, 0.5909], ["O", 0.977, 0.0843, 0.9439], ["Al", 0.4867, 0.983, 0.6816], ["O", 0.3271, 0.884, 0.7935], ["O", 0.2941, 0.0793, 0.522], ["O", 0.6594, 0.2995, 0.6266], ["O", 0.2184, 0.2863, 0.8164], ["Al", 0.4368, 0.6596, 0.5444], ["O", 0.4134, 0.8872, 0.4729], ["Al", 0.92, 0.9407, 0.837], ["Al", 0.4887, 0.9069, 0.9253], ["O", 0.1486, 0.0275, 0.6385], ["Ge", 0.8623, 0.6667, 0.6078], ["Al", 0.3937, 0.7352, 0.6965], ["O", 0.5448, 0.7625, 0.559], ["O", 0.5006, 0.8428, 0.7112], ["O", 0.2836, 0.0313, 0.9366], ["Al", 0.2396, 0.1824, 0.9261], ["Ge", 0.3739, 0.0871, 0.5687], ["O", 0.2504, 0.0363, 0.8511], ["Al", 0.3158, 0.3504, 0.8522], ["O", 0.89, 0.5852, 0.8123], ["O", 0.1476, 0.6111, 0.9776], ["O", 0.5659, 0.9128, 0.6386], ["Al", 0.0362, 0.0821, 0.6058], ["O", 0.5858, 0.024, 0.9137], ["Al", 0.1498, 0.6837, 0.6345], ["O", 0.8725, 0.2549, 0.8715], ["Al", 0.2456, 0.915, 0.8924], ["O", 0.7829, 0.4546, 0.961], ["O", 0.4108, 0.8816, 0.9747], ["O", 0.7645, 0.6655, 0.9039], ["Al", 0.4212, 0.3986, 0.9261], ["Al", 0.6046, 0.2552, 0.6758], ["O", 0.696, 0.7206, 0.4972], ["Al", 0.686, 0.5381, 0.9246], ["Al", 0.7761, 0.6012, 0.7694], ["Al", 0.9549, 0.9313, 0.9351], ["O", 0.6378, 0.6035, 0.9805], ["O", 0.5174, 0.2792, 0.9513], ["O", 0.9395, 0.185, 0.6324], ["O", 0.7787, 0.0224, 0.6405], ["Al", 0.0168, 0.3221, 0.6424], ["O", 0.0959, 0.9139, 0.9074], ["O", 0.7796, 0.0382, 0.8396], ["O", 0.8842, 0.377, 0.4721], ["O", 0.3356, 0.682, 0.7455], ["O", 0.5527, 0.5007, 0.5959], ["O", 0.0827, 0.8006, 0.5161], ["O", 0.2744, 0.4443, 0.7381], ["O", 0.1566, 0.258, 0.6511], ["Al", 0.0593, 0.7624, 0.8929], ["O", 0.7659, 0.4406, 0.7503], ["O", 0.9196, 0.0692, 0.7133], ["O", 0.8671, 0.7523, 0.5578], ["O", 0.1406, 0.611, 0.5802], ["O", 0.5896, 0.794, 0.942], ["O", 0.9784, 0.307, 0.9397], ["O", 0.1752, 0.2023, 0.9767], ["O", 0.0058, 0.6194, 0.8785], ["O", 0.6274, 0.2002, 0.8676], ["Al", 0.7643, 0.2872, 0.7554], ["O", 0.4111, 0.6387, 0.8339], ["Al", 0.7759, 0.1948, 0.8335], ["Al", 0.7131, 0.8833, 0.654], ["O", 0.0719, 0.6506, 0.7578], ["Al", 0.2067, 0.2891, 0.5972], ["O", 0.6316, 0.6304, 0.7373], ["O", 0.6607, 0.2411, 0.7923], ["Al", 0.7861, 0.0336, 0.5831], ["O", 0.0709, 0.386, 0.5951], ["O", 0.0356, 0.0268, 0.5025], ["Al", 0.5281, 0.2151, 0.8198], ["O", 0.9843, 0.6692, 0.6407], ["O", 0.8067, 0.5298, 0.5924], ["O", 0.9239, 0.9593, 0.7804], ["O", 0.5319, 0.0402, 0.8242], ["O", 0.3655, 0.3743, 0.469], ["O", 0.525, 0.0584, 0.5623], ["O", 0.1802, 0.5897, 0.8196], ["Al", 0.859, 0.577, 0.8691], ["Al", 0.642, 0.0052, 0.8606], ["O", 0.6949, 0.9176, 0.5662], ["O", 0.5156, 0.3773, 0.702], ["O", 0.8692, 0.616, 0.7205], ["O", 0.7471, 0.2361, 0.7025], ["O", 0.3679, 0.937, 0.5904], ["Al", 0.3516, 0.3699, 0.699], ["Al", 0.2598, 0.2178, 0.7663], ["Al", 0.1434, 0.1443, 0.8347], ["Al", 0.3973, 0.3811, 0.5267], ["Al", 0.9604, 0.8751, 0.5341], ["Al", 0.6214, 0.1761, 0.9256], ["O", 0.5428, 0.4918, 0.904], ["O", 0.3063, 0.7242, 0.5177], ["O", 0.0268, 0.8027, 0.8341], ["O", 0.8775, 0.2171, 0.7843], ["Al", 0.5832, 0.5227, 0.7024], ["O", 0.3359, 0.4178, 0.6444], ["Al", 0.7052, 0.7709, 0.5502], ["O", 0.2207, 0.7458, 0.8885], ["Al", 0.8871, 0.9143, 0.7282], ["Al", 0.2746, 0.6187, 0.8626], ["O", 0.7423, 0.153, 0.5541]]}, "structure_after_r2scan": {"lattice_angstrom": [[11.361, 0.0, 0.0], [0.0, 11.361, 0.0], [0.0, 0.0, 31.334]], "sites_fractional": [["Ge", 0.9721, 0.9797, 0.4526], ["Ge", 0.2495, 0.2648, 0.4421], ["Ge", 0.9893, 0.4672, 0.4569], ["Ge", 0.2849, 0.7808, 0.4612], ["Ge", 0.493, 0.9888, 0.4488], ["Ge", 0.7556, 0.2844, 0.4555], ["Ge", 0.4656, 0.4819, 0.4527], ["Ge", 0.7648, 0.7707, 0.4506], ["Ge", 0.1187, 0.3836, 0.4019], ["Ge", 0.3738, 0.1226, 0.4068], ["Ge", 0.1261, 0.8725, 0.4132], ["Ge", 0.3675, 0.6334, 0.4103], ["Ge", 0.6234, 0.3846, 0.4076], ["Ge", 0.8629, 0.1303, 0.4123], ["Ge", 0.6286, 0.8785, 0.4046], ["Ge", 0.8847, 0.6229, 0.4138], ["Ge", 0.9953, 0.2454, 0.3628], ["Ge", 0.2467, 0.9976, 0.3632], ["Ge", 0.0041, 0.7462, 0.3649], ["Ge", 0.2505, 0.5068, 0.3613], ["Ge", 0.5006, 0.2509, 0.363], ["Ge", 0.7518, 0.005, 0.3617], ["Ge", 0.5015, 0.7481, 0.3628], ["Ge", 0.7535, 0.5088, 0.3638], ["Ge", 0.125, 0.125, 0.3173], ["Ge", 0.375, 0.375, 0.3173], ["Ge", 0.125, 0.625, 0.3173], ["Ge", 0.375, 0.875, 0.3173], ["Ge", 0.625, 0.125, 0.3173], ["Ge", 0.875, 0.375, 0.3173], ["Ge", 0.625, 0.625, 0.3173], ["Ge", 0.875, 0.875, 0.3173], ["Ge", 0.0, 0.0, 0.2719], ["Ge", 0.25, 0.25, 0.2719], ["Ge", 0.0, 0.5, 0.2719], ["Ge", 0.25, 0.75, 0.2719], ["Ge", 0.5, 0.0, 0.2719], ["Ge", 0.75, 0.25, 0.2719], ["Ge", 0.5, 0.5, 0.2719], ["Ge", 0.75, 0.75, 0.2719], ["Ge", 0.125, 0.375, 0.2266], ["Ge", 0.375, 0.125, 0.2266], ["Ge", 0.125, 0.875, 0.2266], ["Ge", 0.375, 0.625, 0.2266], ["Ge", 0.625, 0.375, 0.2266], ["Ge", 0.875, 0.125, 0.2266], ["Ge", 0.625, 0.875, 0.2266], ["Ge", 0.875, 0.625, 0.2266], ["Ge", 0.0, 0.25, 0.1813], ["Ge", 0.25, 0.0, 0.1813], ["Ge", 0.0, 0.75, 0.1813], ["Ge", 0.25, 0.5, 0.1813], ["Ge", 0.5, 0.25, 0.1813], ["Ge", 0.75, 0.0, 0.1813], ["Ge", 0.5, 0.75, 0.1813], ["Ge", 0.75, 0.5, 0.1813], ["Ge", 0.125, 0.125, 0.136], ["Ge", 0.375, 0.375, 0.136], ["Ge", 0.125, 0.625, 0.136], ["Ge", 0.375, 0.875, 0.136], ["Ge", 0.625, 0.125, 0.136], ["Ge", 0.875, 0.375, 0.136], ["Ge", 0.625, 0.625, 0.136], ["Ge", 0.875, 0.875, 0.136], ["Ge", 0.0025, 0.9971, 0.0869], ["Ge", 0.241, 0.2544, 0.0889], ["Ge", 0.003, 0.4948, 0.0912], ["Ge", 0.255, 0.7517, 0.0891], ["Ge", 0.4969, 0.9982, 0.0901], ["Ge", 0.758, 0.2434, 0.091], ["Ge", 0.4958, 0.5017, 0.0912], ["Ge", 0.7554, 0.7477, 0.0916], ["Ge", 0.1021, 0.3613, 0.0416], ["Ge", 0.3643, 0.1225, 0.0451], ["Ge", 0.1316, 0.8702, 0.0397], ["Ge", 0.3772, 0.6265, 0.0426], ["Ge", 0.6218, 0.3659, 0.0517], ["Ge", 0.8744, 0.1204, 0.0397], ["Ge", 0.6253, 0.8656, 0.0483], ["Ge", 0.8818, 0.6232, 0.0465], ["Ge", 0.0012, 0.2101, 0.9834], ["Ge", 0.2816, 0.9778, 0.9941], ["Ge", 0.0318, 0.7114, 0.9983], ["Ge", 0.2314, 0.5035, 0.0071], ["Ge", 0.5184, 0.2245, 0.0067], ["Ge", 0.7242, 0.0017, 0.0017], ["Ge", 0.5326, 0.7303, 0.9973], ["Ge", 0.7317, 0.505, 0.0111], ["O", 0.1234, 0.5923, 0.6861], ["O", 0.8593, 0.8609, 0.8877], ["Al", 0.808, 0.3252, 0.9208], ["Al", 0.9804, 0.6618, 0.7033], ["O", 0.4549, 0.5151, 0.5117], ["O", 0.5864, 0.0572, 0.4852], ["O", 0.5928, 0.0893, 0.9899], ["O", 0.7116, 0.8639, 0.7105], ["O", 0.2966, 0.4719, 0.8839], ["O", 0.7553, 0.4404, 0.8862], ["Al", 0.2316, 0.1124, 0.6628], ["O", 0.2629, 0.7496, 0.6575], ["Al", 0.666, 0.4199, 0.6142], ["Ge", 0.4022, 0.5088, 0.6231], ["Al", 0.6091, 0.7699, 0.7411], ["O", 0.7307, 0.7376, 0.7818], ["Al", 0.1401, 0.1148, 0.5173], ["Al", 0.8193, 0.1225, 0.6707], ["O", 0.1437, 0.2246, 0.4793], ["O", 0.863, 0.8784, 0.48], ["O", 0.3119, 0.1656, 0.6109], ["O", 0.0994, 0.1307, 0.7734], ["O", 0.6785, 0.4748, 0.6676], ["Ge", 0.3491, 0.0041, 0.8109], ["O", 0.1117, 0.19, 0.8876], ["O", 0.2544, 0.3724, 0.5549], ["O", 0.5209, 0.097, 0.6871], ["O", 0.3258, 0.2595, 0.9014], ["Al", 0.3727, 0.7355, 0.79], ["O", 0.4374, 0.357, 0.831], ["Ge", 0.5963, 0.1609, 0.5288], ["Al", 0.5177, 0.8935, 0.5825], ["O", 0.9807, 0.0617, 0.8461], ["O", 0.2786, 0.2013, 0.7092], ["O", 0.6155, 0.5761, 0.8306], ["O", 0.7779, 0.9126, 0.9574], ["Al", 0.948, 0.0928, 0.7654], ["Al", 0.158, 0.7219, 0.55], ["O", 0.9708, 0.7667, 0.9504], ["O", 0.5188, 0.7825, 0.7887], ["O", 0.6329, 0.8336, 0.8655], ["O", 0.3148, 0.9783, 0.6712], ["O", 0.7275, 0.7309, 0.631], ["Al", 0.1146, 0.458, 0.5539], ["Al", 0.6253, 0.7289, 0.8241], ["O", 0.4632, 0.2414, 0.5409], ["O", 0.7298, 0.2114, 0.9439], ["Al", 0.8087, 0.4558, 0.6975], ["O", 0.3287, 0.4318, 0.9729], ["O", 0.1389, 0.8004, 0.5979], ["O", 0.9169, 0.3704, 0.6777], ["O", 0.9613, 0.8111, 0.7032], ["O", 0.1046, 0.1572, 0.569], ["O", 0.9208, 0.9677, 0.5744], ["O", 0.0705, 0.4936, 0.5029], ["O", 0.3758, 0.8685, 0.8856], ["Al", 0.1818, 0.5587, 0.7403], ["O", 0.6515, 0.2841, 0.4967], ["O", 0.3582, 0.1526, 0.7885], ["Al", 0.4855, 0.5075, 0.8489], ["Al", 0.9616, 0.1602, 0.8957], ["O", 0.4412, 0.5806, 0.6732], ["Al", 0.2373, 0.8883, 0.6303], ["Al", 0.7187, 0.8065, 0.9142], ["Ge", 0.0103, 0.6369, 0.8131], ["O", 0.3477, 0.6124, 0.5887], ["O", 0.9563, 0.0731, 0.9442], ["Al", 0.4646, 0.9594, 0.6801], ["O", 0.3061, 0.8751, 0.7871], ["O", 0.2857, 0.0686, 0.5216], ["O", 0.6417, 0.2723, 0.6261], ["O", 0.1926, 0.2782, 0.8181], ["Al", 0.419, 0.6482, 0.5416], ["O", 0.4052, 0.8751, 0.4729], ["Al", 0.8937, 0.9298, 0.8357], ["Al", 0.4641, 0.8941, 0.9285], ["O", 0.129, 0.0073, 0.6366], ["Ge", 0.8379, 0.6477, 0.6071], ["Al", 0.3671, 0.7113, 0.6952], ["O", 0.5294, 0.7477, 0.5563], ["O", 0.4753, 0.8177, 0.7095], ["O", 0.2648, 0.0197, 0.9378], ["Al", 0.2184, 0.1682, 0.9266], ["Ge", 0.3622, 0.0734, 0.5689], ["O", 0.2311, 0.0222, 0.8479], ["Al", 0.2899, 0.34, 0.854], ["O", 0.8621, 0.5661, 0.8106], ["O", 0.1359, 0.6072, 0.9795], ["O", 0.5467, 0.8914, 0.6378], ["Al", 0.0202, 0.0652, 0.6031], ["O", 0.5602, 0.0114, 0.9135], ["Al", 0.128, 0.6656, 0.633], ["O", 0.8467, 0.2389, 0.872], ["Al", 0.2258, 0.8979, 0.8905], ["O", 0.7629, 0.444, 0.961], ["O", 0.3987, 0.8787, 0.9805], ["O", 0.7412, 0.6533, 0.9044], ["Al", 0.3999, 0.3871, 0.9277], ["Al", 0.5815, 0.2301, 0.6746], ["O", 0.6795, 0.7135, 0.4916], ["Al", 0.6632, 0.5266, 0.9252], ["Al", 0.7544, 0.5827, 0.7661], ["Al", 0.9362, 0.9213, 0.9341], ["O", 0.6222, 0.5954, 0.9823], ["O", 0.4966, 0.2673, 0.9518], ["O", 0.9199, 0.1656, 0.6297], ["O", 0.7595, 0.0037, 0.6397], ["Al", 0.9969, 0.3026, 0.6396], ["O", 0.0749, 0.905, 0.9044], ["O", 0.7495, 0.0233, 0.8397], ["O", 0.8749, 0.3718, 0.4738], ["O", 0.3102, 0.6571, 0.7449], ["O", 0.5256, 0.4646, 0.5954], ["O", 0.0594, 0.7767, 0.5146], ["O", 0.2418, 0.4076, 0.7388], ["O", 0.1349, 0.2373, 0.6504], ["Al", 0.0294, 0.7545, 0.8896], ["O", 0.7421, 0.4213, 0.7486], ["O", 0.8991, 0.0548, 0.7119], ["O", 0.8429, 0.7331, 0.5569], ["O", 0.1277, 0.5921, 0.5798], ["O", 0.5717, 0.7856, 0.9442], ["O", 0.9559, 0.2958, 0.9391], ["O", 0.1552, 0.1917, 0.9769], ["O", 0.9754, 0.6094, 0.8765], ["O", 0.6024, 0.1893, 0.8676], ["Al", 0.7373, 0.2684, 0.7545], ["O", 0.3815, 0.6274, 0.8324], ["Al", 0.7492, 0.1804, 0.8337], ["Al", 0.6938, 0.8655, 0.6537], ["O", 0.0449, 0.6268, 0.7566], ["Al", 0.196, 0.2763, 0.5986], ["O", 0.6065, 0.609, 0.7357], ["O", 0.6335, 0.2277, 0.792], ["Al", 0.7706, 0.016, 0.5825], ["O", 0.0578, 0.3697, 0.5941], ["O", 0.0312, 0.0131, 0.5027], ["Al", 0.5024, 0.2079, 0.8205], ["O", 0.9639, 0.6503, 0.6389], ["O", 0.7808, 0.5105, 0.5923], ["O", 0.8971, 0.9486, 0.7793], ["O", 0.4952, 0.0342, 0.8255], ["O", 0.3607, 0.3619, 0.4694], ["O", 0.5135, 0.0454, 0.565], ["O", 0.1514, 0.5678, 0.8189], ["Al", 0.8293, 0.5636, 0.8674], ["Al", 0.6092, 0.9893, 0.8596], ["O", 0.679, 0.8999, 0.5661], ["O", 0.4888, 0.3551, 0.6996], ["O", 0.8454, 0.5939, 0.7174], ["O", 0.7232, 0.2151, 0.702], ["O", 0.3517, 0.9206, 0.5891], ["Al", 0.3264, 0.3458, 0.6957], ["Al", 0.2271, 0.2321, 0.7635], ["Al", 0.1198, 0.1328, 0.8336], ["Al", 0.3905, 0.3687, 0.5274], ["Al", 0.942, 0.8549, 0.5335], ["Al", 0.598, 0.1629, 0.9251], ["O", 0.5183, 0.4818, 0.906], ["O", 0.2893, 0.711, 0.5154], ["O", 0.9989, 0.788, 0.8303], ["O", 0.8496, 0.2009, 0.7842], ["Al", 0.558, 0.5008, 0.7007], ["O", 0.3053, 0.3992, 0.6421], ["Al", 0.686, 0.7593, 0.5443], ["O", 0.1885, 0.7314, 0.8853], ["Al", 0.8639, 0.9004, 0.7272], ["Al", 0.2459, 0.6054, 0.8612], ["O", 0.7311, 0.1373, 0.5539]]}, "definitions": "The barrier for holes is the channel's valence edge less the insulator's, and that for electrons is the insulator's conduction edge less the channel's. By our own rule, the glass's valence edge passes over one filled level for every 20 anions, which in oxides usually puts it 0.2 to 0.7 eV under the highest, and with nitrogen can put it further. Its conduction edge passes over up to as many empty levels that are spread over fewer than ten atoms.", "run_times": ["r²SCAN and HSE06 on the channel's crystal in our DFT code (8 atoms): 44 s on 16 vCPUs (Intel Xeon).", "melt, quench and vibrations of the glass with PET-MAD, 6 runs (125 atoms): 2,701 to 3,593 s each on 4 vCPUs (AMD EPYC).", "r²SCAN relaxation of the glass in our DFT code, 6 runs (125 atoms): 142 to 636 s each on 16 vCPUs (AMD EPYC, Intel Xeon).", "levels of the glass in our DFT code, once with HSE06 and twice with dielectric-dependent PBE0, 6 runs (125 atoms): 190 to 408 s each on 16 vCPUs (AMD EPYC, Intel Xeon).", "melt and quench of the insulator on the channel with PET-MAD, 10 runs (257 atoms): 983 to 1,612 s each on 16 vCPUs (AMD EPYC).", "r²SCAN relaxation of the stack in our DFT code, 10 runs (257 atoms): 194 to 451 s each on 16 vCPUs (AMD EPYC, Intel Xeon)."]}